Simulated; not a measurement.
{"material": "R-3c Ga₂O₃(01-12) on Fm-3m ZrN(100)", "what": "A dielectric film's permittivity, and the inverse capacitance of its ideal interface, calculated in r²SCAN+rVV10", "check_against_measurements": "The interface capacitance from this method failed its check against measurements, so it is only an ideal, abrupt interface's and shouldn't be taken for a real device's. On six measured capacitors it did worse than guessing, being about 60 m²/F too low for two of amorphous Al₂O₃, for which sapphire stood in, and from 7 too low to 9 too high for the others. The permittivities were far better than guessing, but also missed the bars that were set beforehand: the static one through a few crystals with soft modes, and the electronic one narrowly.", "cell": {"method": "Both lattices are from r²SCAN+rVV10 in VASP, and the electrode is strained to fit the film. This is the pair's smallest fit, whose faces needn't be those that would grow. The learned potential PET-MAD, with D3's dispersion, relaxed 32 placings and chose the endings and how the two lie. r²SCAN+rVV10 in our DFT code then relaxed the stack to 0.01 eV/Å, within any symmetry that it nearly had, and with the electrode's last 3 Å held where that potential left it. The DFT runs have no spin. It wasn't searched for unstable modes, and nothing tests whether the two would react.", "film": {"bulk_lattice_lengths_A": [4.985, 4.985, 13.421], "atoms": 120, "thickness_between_outer_atoms_A": 21.1, "plane_at_the_interface_before_relaxing": "4 Ga and 4 O"}, "electrode": {"bulk_lattice_lengths_A": [4.58, 4.58, 4.58], "atoms": 50, "thickness_between_outer_atoms_A": 9.4, "plane_at_the_interface_before_relaxing": "5 Zr and 5 N", "strain_in_the_plane": "+3.9% and −2.6%"}, "shortest_distance_across": "2.08 Å, from the electrode's Zr to the film's O"}, "with_frozen_ions": {"method": "r²SCAN+rVV10, with electrons and then holes drawn in by a charged sheet over the film. The ions are frozen.", "program": "our DFT code", "no_value": "The gate changed the filling of the film's own levels by more than our limit, which is 2% of the added carriers, with both electrons and holes. That says nothing of a real stack's leakage, since this functional's gaps are too narrow and the levels may belong to the film's cut faces."}, "bulk_crystal": {"method": "The dielectric response of the film's bulk crystal in r²SCAN+rVV10, along the film's normal, at 0 K and in a fixed cell", "program": "our DFT code", "known_error": "Against measurements, the electronic value was 5% too high on average (41 crystals). The static one was a median of 5% off (43), but up to 60% too high where a mode is soft, and over three times too high in rutile.", "pressure_at_this_lattice_GPa": -1.2, "static_permittivity": 13.9, "electronic_permittivity": 4.04}, "structure": {"about": "As relaxed above. The first 120 atoms are the film's.", "cell_in_the_plane_A": [[4.985, 5.32], [-4.985, 5.32]], "symbols": "O O Ga Ga O O Ga Ga O O O O Ga Ga O O Ga Ga O O O O Ga Ga O O Ga Ga O O O O Ga Ga O O Ga Ga O O O O Ga Ga O O Ga Ga O O O O Ga Ga O O Ga Ga O O O O Ga Ga O O Ga Ga O O O O Ga Ga O O Ga Ga O O O O Ga Ga O O Ga Ga O O O O Ga Ga O O Ga Ga O O O O Ga Ga O O Ga Ga O O O O Ga Ga O O Ga Ga O O Zr N Zr N Zr N Zr N Zr N Zr N Zr N Zr N Zr N Zr N Zr N Zr N Zr N Zr N Zr N Zr N Zr N Zr N Zr N Zr N Zr N Zr N Zr N Zr N Zr N", "positions_A": "-1.73 6.47 38.30; -0.73 9.13 38.30; -0.15 5.59 37.89; 2.67 2.93 37.89; 1.54 4.40 37.33; 0.98 1.74 37.33; -2.51 5.89 36.52; 0.06 8.55 36.52; 4.23 5.15 36.08; -1.70 7.81 36.08; 0.78 3.38 34.73; -3.24 6.04 34.73; -2.48 7.95 34.36; 0.02 10.61 34.36; -0.96 6.75 33.58; 3.49 4.09 33.58; 0.01 8.22 32.85; -2.47 5.56 32.85; 1.75 2.14 32.51; 0.78 4.80 32.51; -1.72 5.72 31.08; -0.74 8.38 31.08; 0.02 10.28 30.75; -2.47 7.62 30.75; 1.53 3.77 29.98; 1.00 1.10 29.98; 2.51 5.24 29.23; 0.02 7.89 29.23; -0.74 9.79 28.89; -1.72 7.14 28.88; 0.78 2.73 27.46; -3.23 5.39 27.46; -2.47 7.30 27.13; 0.02 9.95 27.13; -0.96 6.10 26.36; -1.49 8.76 26.36; 0.02 7.57 25.60; 2.51 4.91 25.61; -3.23 6.81 25.26; 0.77 4.16 25.27; 3.27 5.05 23.85; -0.72 7.72 23.82; 0.02 9.61 23.51; -2.44 6.95 23.52; 1.53 3.08 22.76; -3.98 5.75 22.72; 2.47 4.56 22.02; 0.07 7.23 21.90; -0.78 9.10 21.64; -1.70 6.48 21.56; 0.90 2.22 20.17; 1.79 4.77 20.26; -2.29 6.78 19.74; -0.23 9.46 19.90; -0.96 5.37 19.15; -1.20 8.12 18.97; 0.26 7.16 18.32; 1.81 4.11 17.26; -3.09 6.18 18.03; 0.19 2.95 17.24; 3.26 6.47 38.30; -0.73 3.81 38.30; -0.15 0.27 37.89; -2.31 2.93 37.89; -3.44 4.40 37.33; 0.98 7.06 37.33; 2.47 5.89 36.52; 0.06 3.23 36.52; -0.76 5.15 36.08; -1.70 2.49 36.08; 0.78 8.70 34.73; 1.75 6.04 34.73; 2.51 7.95 34.36; 0.02 5.29 34.36; -0.96 1.43 33.58; -1.49 4.09 33.58; 0.01 2.90 32.85; 2.52 5.56 32.85; 1.75 7.46 32.51; -4.20 4.80 32.51; 3.27 5.72 31.08; -0.74 3.06 31.08; 0.02 4.96 30.75; 2.51 7.62 30.75; -3.45 3.77 29.98; 1.00 6.43 29.98; -2.47 5.24 29.23; 0.02 2.58 29.23; -0.74 4.48 28.89; 3.27 7.14 28.88; 0.77 8.05 27.46; 1.76 5.39 27.46; 2.51 7.30 27.13; 0.02 4.64 27.13; 4.03 6.10 26.36; -1.50 3.45 26.37; 0.03 2.25 25.62; -2.48 4.91 25.61; 1.76 6.81 25.26; 0.78 9.46 25.25; -1.74 5.08 23.84; -0.73 2.41 23.87; -0.02 4.33 23.54; 2.53 6.98 23.52; 1.53 8.41 22.69; 1.00 5.78 22.75; -2.53 4.60 21.91; 0.08 1.94 22.00; -0.75 3.83 21.71; 3.37 6.46 21.69; 0.93 7.30 20.12; -3.42 4.68 20.20; 2.66 6.57 19.96; 0.06 4.08 20.03; 4.03 5.59 19.01; -1.48 2.80 19.23; 0.19 1.58 18.45; -2.48 4.31 18.55; 0.79 5.83 17.23; 1.24 8.70 17.51; 1.44 9.08 6.19; 2.44 6.95 6.00; 2.43 6.95 8.37; 0.44 5.89 8.34; 1.44 9.08 10.61; 2.43 6.96 10.64; 2.45 6.97 12.91; 1.44 9.08 12.97; 1.42 9.03 15.36; 2.48 7.00 15.13; -0.56 2.70 6.19; 0.44 0.57 6.00; 0.44 0.57 8.37; 3.43 4.82 8.34; -0.56 2.70 10.61; 0.44 0.57 10.64; 0.45 0.56 12.92; -0.56 2.70 12.95; -0.56 2.76 15.27; 0.43 0.54 15.22; 0.44 5.89 6.19; 1.44 3.76 6.00; 1.44 3.76 8.37; -0.56 2.70 8.34; 0.44 5.90 10.62; 1.43 3.76 10.64; 1.44 3.75 12.90; 0.44 5.89 12.92; 0.42 5.96 15.19; 1.41 3.83 15.05; 3.43 4.83 6.19; -0.55 8.02 6.00; -0.56 8.02 8.37; -2.55 6.95 8.34; 3.44 4.82 10.64; -0.56 8.02 10.65; -0.56 8.03 12.92; 3.42 4.84 12.93; 3.49 4.80 15.14; -0.57 7.99 15.21; -2.55 6.95 6.19; -1.55 4.82 6.00; -1.55 4.82 8.37; 1.44 9.08 8.34; -2.55 6.93 10.67; -1.55 4.81 10.65; -1.58 4.84 12.92; -2.55 6.97 12.98; -2.56 6.84 15.20; -1.57 4.80 15.25"}, "notes_on_the_results": {"warnings": ["At the interface, 1 Ga of the film's atoms lost at least half of their bonds within it."]}, "run_times": ["structure search with the learned potential PET-MAD and D3 (170 atoms): 552 s on 16 vCPUs (AMD EPYC).", "r²SCAN+rVV10 relaxation of the stack in our DFT code (170 atoms): 594 s on 32 vCPUs (AMD EPYC).", "r²SCAN+rVV10 gating of the stack with frozen ions in our DFT code, 2 runs (170 atoms): 570 to 598 s each on 32 vCPUs (AMD EPYC).", "r²SCAN+rVV10 dielectric response of the bulk crystal in our DFT code (10 atoms): 63 s on 16 vCPUs (AMD EPYC)."]}